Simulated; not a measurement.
{"material": "amorphous Hf₈₀Mg₁₂Sr₈ oxynitride with 6% N", "nominal_atomic_percent": {"Hf": 29.12, "Mg": 4.37, "N": 3.82, "O": 59.79, "Sr": 2.91}, "how_its_cells_were_made": "The learned potential PET-MAD-S 1.6 cooled 6 melts of about 102 atoms (starting temperature 4300 to 4500 K) at 95 to 99 K/ps, with its pressure corrected to DFT's, to 45% of their starting temperature, and then to 300 K in a few ps. VASP, in r²SCAN+rVV10 without spin, then relaxed each glass's atoms and volume at 0 K. Springs kept the hot anions from pairing. So fast a quench leaves more disorder than a real glass has, and the composition may really crystallise or unmix.", "cells": 6, "density": {"method": "The volume that VASP's r²SCAN+rVV10 gave after the learned potential's quench.", "known_error": "It was 4% from the measured density (root mean square) in 45 oxide glasses and dense films.", "g_per_cm3": 8.64}, "thermal_conductivity": {"method": "Calculated by the harmonic theory of Allen and Feldman, in r²SCAN+rVV10 without spin, by our plane-wave PAW DFT code. That relaxed each cell's atoms again at its volume, to 0.003 eV/Å, and found its force constants by perturbation theory, at 500 eV and Γ. They were interpolated to 4×4×4 wavevectors, with the long-ranged forces of the Born charges. A mode's diffusivity sums its couplings to the others by the heat flux, and we gave that sum's delta function a Gaussian's standard deviation of 1.1 meV, which is four spacings of the lower half of the modes. The modes have Bose–Einstein statistics, and the structure is frozen at every temperature. Anharmonicity, the long free paths of sound waves, any electrons' heat and a film's interfaces are left out.", "known_error": "It usually reads low, and it failed its check on films. For about 55 bulk oxide glasses at room temperature, it gave a median 0.8 of the measured value, and 0.65 to 1.1 for eight in ten. About a quarter of those were measured as diffusivities, which we multiplied by our own heat capacities. For 19 oxide and nitride films the median was 0.8 too, but that range was 0.5 to 1.6, and it predicted the changes between one laboratory's films no better than assuming none. In–Zn and In–Ga–Zn oxides read 0.45 to 0.75, and no oxide of Hf or Zr could be checked. Other temperatures are nearly unchecked, and the cold values can be much lower still, as Si₃N₄'s was at 100 K.", "numerical_tests": "In tests on three to fourteen oxide cells each, other k-points, a higher cutoff or HSE06 moved the value at 300 K by under 2%. Twice the atoms moved Al₂O₃'s by 2%, and SiO₂'s by −1 ± 8%. VASP's force constants, with our own sum, agreed within 3% in two cells.", "at_300_k_w_per_m_k": 0.804, "its_standard_error_over_the_cells": 0.01, "by_cell_at_300_k_w_per_m_k": {"1": 0.817, "2": 0.822, "3": 0.841, "4": 0.801, "5": 0.753, "6": 0.791}, "thermal_diffusivity_at_300_k_mm2_per_s": 0.322, "by_temperature_w_per_m_k": {"100 K": 0.401, "150 K": 0.549, "200 K": 0.663, "250 K": 0.745, "300 K": 0.804, "400 K": 0.878, "500 K": 0.918, "600 K": 0.942}}, "minimum_thermal_conductivity": {"method": "Cahill and Pohl's formula, for comparison, with the speeds of sound from Voigt's averages of VASP's r²SCAN+rVV10 elastic constants. For those a learned potential proposed how the ions follow a strain.", "known_error": "For about 75 oxides and nitrides, the value at 300 K was a median 1.0 times the measured one, and 0.7 to 1.6 for eight in ten. Such cells' Young's moduli average about a fifth under the measured ones, so the speeds are probably a tenth low.", "longitudinal_and_transverse_speeds_km_per_s": [4.83, 2.5], "at_300_k_w_per_m_k": 0.91, "at_high_temperature_w_per_m_k": 1.0}, "thermodynamics": {"method": "Our harmonic sums over the same r²SCAN+rVV10 modes of our DFT code, at constant volume.", "known_error": "They weren't checked against measurements. They leave out anharmonicity, expansion, the glass transition and the configurational entropy.", "heat_capacity_j_per_g_k": {"100 K": 0.124, "150 K": 0.183, "200 K": 0.23, "250 K": 0.264, "300 K": 0.29, "400 K": 0.322, "500 K": 0.34, "600 K": 0.351}, "vibrational_entropy_at_300_k_j_per_k_and_mole_of_atoms": 20.7, "zero_point_energy_mev_per_atom": 66.4}, "vibrations": {"method": "Our sums over the same harmonic r²SCAN+rVV10 modes and Allen–Feldman diffusivities of our DFT code, with the cells pooled. A participation ratio is 1 where all atoms share a mode's energy equally.", "known_error": "They weren't checked against measurements. In four cells of various glasses, VASP's wavenumbers agreed within about 5 cm⁻¹ (root mean square). So small a cell describes the lowest band poorly, and overstates a localised mode's participation ratio.", "columns": ["per cent of the modes", "their mean diffusivity in mm²/s", "per cent of the conductivity at 300 K", "their mean participation ratio at Γ", "per cent of the infrared intensity at Γ, by the Born charges of every cell"], "by_wavenumber_per_cm": {"0 to 50": [1.9, 0.778, 6.0, 0.19, 0.2], "50 to 100": [8.7, 0.445, 15.5, 0.24, 1.0], "100 to 150": [10.8, 0.377, 16.1, 0.26, 1.5], "150 to 200": [9.2, 0.316, 11.2, 0.31, 3.3], "200 to 250": [7.6, 0.231, 6.5, 0.33, 5.7], "250 to 300": [6.6, 0.253, 5.9, 0.32, 11.5], "300 to 350": [6.8, 0.279, 6.3, 0.33, 14.4], "350 to 400": [7.0, 0.297, 6.5, 0.33, 14.1], "400 to 450": [7.2, 0.309, 6.5, 0.34, 13.3], "450 to 500": [7.2, 0.301, 5.8, 0.32, 11.0], "500 to 550": [6.6, 0.283, 4.6, 0.3, 8.4], "550 to 600": [5.8, 0.27, 3.5, 0.29, 6.2], "600 to 650": [4.3, 0.267, 2.3, 0.25, 3.7], "650 to 700": [3.3, 0.26, 1.6, 0.25, 1.8], "700 to 750": [3.4, 0.234, 1.3, 0.2, 1.5], "750 to 800": [2.5, 0.117, 0.4, 0.12, 1.2], "800 to 850": [0.8, 0.089, 0.1, 0.06, 0.5], "850 to 900": [0.5, 0.048, 0.0, 0.02, 0.7], "900 to 950": [0.1, 0.017, 0.0, 0.02, 0.2]}}, "dielectric_response": {"method": "Perturbation theory in r²SCAN+rVV10 by our DFT code, on a shifted 2×2×2 mesh, with the ions' part from the harmonic modes at Γ. One soft mode can dominate that part in a cell, so these are medians over every cell.", "known_error": "These weren't themselves checked against measurements. In 356 oxide cells both constants were a median 2% above those of a method in VASP, whose static constant erred by about 25% against measured oxides. That one was 1.6 to 1.8 times too high for five of nine films with much La or Zr, and only 0.4 to 0.6 of the four highest measured constants, those of Nb₂O₅, SrTa₂O₆, LaLuO₃ and a bismuth borate.", "electronic_dielectric_constant": 4.32, "static_dielectric_constant": 19.4, "mean_born_charges_e": {"Hf": 4.84, "Mg": 2.19, "N": -3.04, "O": -2.46, "Sr": 2.65}}, "run_times": ["r²SCAN+rVV10 relaxation, perturbation theory with a field and Allen–Feldman sums in our DFT code, 6 runs (99 to 104 atoms): 927 to 1,106 s each on 16 vCPUs (AMD EPYC)."]}